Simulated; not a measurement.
{"formula": "Li2Ga2GeS6", "space_group": "Fdd2", "property": "lattice thermal conductivity", "of": {"temperature_K": 300}, "method": {"name": "the phonons' Boltzmann equation with three-phonon, four-phonon and isotope scattering, and wave-like tunnelling between branches, on forces from r²SCAN", "program": "The DFT code, phono3py 4.13 and FourPhonon 1.3, with our own scripts for the force constants", "known_error": "In our test of r²SCAN near 300 K on 7 crystals with such strongly damped phonons, it was typically a factor of 1.4 from the measured value, and mostly too low."}, "notes": ["The crystal is taken as perfectly ordered, and any mixing of its elements on one kind of site, as in a solid solution, would usually lower the conductivity, and greatly if their masses differ widely.", "The conductivity is a mean over directions, for the perfect lattice as it is at 0 K, whether or not that survives to this temperature.", "The force constants were fitted to the forces in 70 randomly displaced supercells, with Born charges found by perturbation theory with r²SCAN.", "The strongest bonds set the cubic forces' share, which says little of a loosely held atom.", "The carriers' medians are weighted by the heat that each mode carries, and that of the free path needn't be the product of the other two. These medians follow whichever modes still carry the heat, so more scattering can raise them.", "Branches are counted from the lowest at each wavevector.", "The phonons' mesh has 252 wavevectors, and a listed mode's share of the heat is that of all its equivalent wavevectors together. The modes nearest Γ also stand for the longer waves that the mesh misses, so their shares, and those of the lowest frequencies, depend on the mesh.", "Tunnelling between branches is in the conductivity, and is left out of the shares of the heat and of the medians.", "An element's sites are numbered in the order in which the structure lists them.", "Wavevectors q are in the reciprocal axes of the conventional cell.", "The remaining notes are on the crystal's structure and ground state.", "The gap in r²SCAN is typically 20 to 30% too narrow, by our tests."], "caution": "Some of these results are doubtful; see the notes after them.", "values": {"conductivity_W_per_m_K": 1.2, "conductivity_by_axis_W_per_m_K": {"a": 1.5, "b": 1.2, "c": 1.0}, "isotopically_pure_conductivity_W_per_m_K": 1.2, "conductivity_in_100_nm_grains_W_per_m_K": 1.0, "conductivity_by_axis_within_one_100_nm_grain_W_per_m_K": {"a": 1.3, "b": 0.93, "c": 0.86}, "frequency_below_which_heat_is_carried_in_100_nm_grains_cm-1": {"50%": 45, "90%": 110}, "percent_of_heat_by_the_lowest_three_branches_in_100_nm_grains": 62, "lattice_thermal_diffusivity_mm2_per_s": 0.73, "isochoric_heat_capacity_MJ_per_m3_K": 1.69, "heat_carriers": {"median_free_path_nm": 18, "median_speed_km_per_s": 2.1, "median_lifetime_ps": 7.7, "percent_of_heat_capacity_that_carries_half_the_heat": 0.61}, "frequency_below_which_heat_is_carried_cm-1": {"50%": 41, "90%": 93}, "percent_of_heat_by_frequency_cm-1": {"0 to 20": 8, "20 to 40": 41, "40 to 60": 25, "60 to 80": 12, "80 to 100": 5, "100 to 120": 2, "120 to 140": 2, "over 140": 5}, "percent_of_heat_by_branch": {"1": 23, "2": 24, "3": 22, "4": 6, "5": 7, "6": 3, "7 to 66": 15}, "modes_that_carry_the_most_heat": [{"branch": 3, "at": "q = (0, 1/3, 0)", "equivalent_wavevectors": 2, "frequency_cm-1": 22, "speed_km_per_s": 4.5, "lifetime_ps": 39, "percent_of_heat": 6.0}, {"branch": 3, "at": "q = (1/3, 1/3, 0)", "equivalent_wavevectors": 4, "frequency_cm-1": 47, "speed_km_per_s": 3.8, "lifetime_ps": 7.8, "percent_of_heat": 3.1}, {"branch": 1, "at": "q = (1/3, 0, 1/7)", "equivalent_wavevectors": 4, "frequency_cm-1": 26, "speed_km_per_s": 2.2, "lifetime_ps": 23, "percent_of_heat": 2.9}, {"branch": 1, "at": "q = (1/3, 0, 0)", "equivalent_wavevectors": 2, "frequency_cm-1": 23, "speed_km_per_s": 2.4, "lifetime_ps": 26, "percent_of_heat": 2.7}, {"branch": 3, "at": "q = (1/3, 0, 0)", "equivalent_wavevectors": 2, "frequency_cm-1": 43, "speed_km_per_s": 4.2, "lifetime_ps": 8.5, "percent_of_heat": 2.7}, {"branch": 2, "at": "q = (0, 1/3, 1/7)", "equivalent_wavevectors": 4, "frequency_cm-1": 22, "speed_km_per_s": 2.5, "lifetime_ps": 19, "percent_of_heat": 2.6}, {"branch": 2, "at": "q = (1/3, 1/3, 0)", "equivalent_wavevectors": 4, "frequency_cm-1": 27, "speed_km_per_s": 2.4, "lifetime_ps": 17, "percent_of_heat": 2.6}, {"branch": 2, "at": "q = (0, 1/3, 0)", "equivalent_wavevectors": 2, "frequency_cm-1": 12, "speed_km_per_s": 2.3, "lifetime_ps": 58, "percent_of_heat": 2.4}], "heat_capacity_weighted_anharmonic_linewidth_percent_of_frequency": 4.8, "cubic_forces_at_classical_thermal_displacements_percent_of_harmonic": 18, "four_phonon_percent_of_heat_carrying_phonons_scattering": 11, "tunnelling_percent_of_conductivity": 25}, "structure": {"cell": {"a": 12.245, "b": 22.861, "c": 6.861}, "sites": [["Li", "16b", 0.0824, 0.2035, 0], ["Ga", "16b", 0.1108, 0.1161, 0.5563], ["Ge", "8a", 0, 0, 0.2645], ["S", "16b", 0.0574, 0.427, 0.5796], ["S", "16b", 0.067, 0.3685, 0.1062], ["S", "16b", 0.1022, 0.2735, 0.692]], "relaxed_in": "r²SCAN", "starting_structure": "a calculated one from the Materials Project"}, "ground_state": {"method": "r²SCAN", "program": "dft", "energy_above_hull_meV_per_atom": 33, "magnetic_order": "none"}, "notes_on_the_results": {"notes": ["The conductivity would be 9% higher without four-phonon scattering, and 3% higher in the relaxation-time approximation.", "Our own correction for the longest sound waves, which phono3py's mesh samples poorly, gives 11% of the conductivity.", "The grains' walls are taken to scatter every phonon. The conductivity in grains includes 0.31 W/(m K) of tunnelling, which was calculated again with the walls' scattering added to the modes' widths. The values by axis within one grain include tunnelling.", "Tunnelling isn't calculated again for the mean values without four-phonon scattering and with one isotope of each element, but is held at 0.31 W/(m K).", "By the fitted force constants, the lowest optical mode at Γ is 54 cm⁻¹, moving the atoms mostly along a, with 52% of its kinetic energy on Ga and 45% on S (24% on S2 and 15% on S1); and the lowest mode of the waves that double the cell, at the zone-boundary point q = (0, 1, 0), is 24 cm⁻¹, with 47% of its kinetic energy on S (17% on S2 and 15% on S3), 33% on Ga and 16% on Ge. Under 40 cm⁻¹ the fit can be off by tens of cm⁻¹, and can hide a weak instability. A mode can be low because its atoms are heavy, so these shares needn't show which atom is held most loosely.", "At 300 K its phonons are strongly damped. Heat then also shifts their frequencies, which is left out, and can change the value by a third or more.", "A separate calculation of its harmonic spectrum, by frozen waves, found no imaginary mode at its own wavevectors."]}, "run_times": {"this_property": ["Drawing of randomly displaced supercells: 3 s on 4 vCPUs (AMD EPYC).", "r²SCAN single point, 74 runs: from 9 s (66 atoms, 6 k-points) to 35 s (110 atoms, 8 k-points) on 16 vCPUs, summing to 21 min.", "r²SCAN DFPT permittivity and Born charges with their ground state (22 atoms, 20 k-points, further k-points of its own for the field's response): 24 s on 16 vCPUs (AMD EPYC).", "phono3py and FourPhonon, phonon Boltzmann transport with three-phonon scattering and randomly sampled four-phonon processes, after a fit of force constants to given forces (22 atoms, 252 three-phonon q-points): 4.9 min on 16 vCPUs (AMD EPYC).", "Together these used 7.1 vCPU-hours."]}}